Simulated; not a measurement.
{"reaction": "BMe2(NHMe) → BMe2 + NHMe", "what": "Loss of NHMe from dimethyl(methylamino)borane as a radical, in the gas", "ligands": {"Me": "methyl", "NHMe": "methylamido"}, "about": "Each species is calculated as one uncharged molecule in vacuum, in its lowest form found, whatever its form in a real solid, liquid or vapour. Molecules are chosen to fill series, and some have never been made.", "series": ["Loss of NHMe from MMe2(NHMe) as a radical, in the gas", "Loss of X from BMe2X as a radical, in the gas", "Loss of NHMe from B(NHMe)Z2 as a radical, in the gas"], "method": {"program": "The DFT code, in Gaussian basis sets, with all electrons and scalar relativity (X2C).", "structures": "Shapes, conformers and spins were searched with the learned potential OrbMol-v2. The lowest few of each spin were then relaxed in PBE0-D3(BJ), which also gave the harmonic vibrations. That used x2c-TZVPPall on C and H, and the energies' basis on other atoms.", "energies": "Single points on those structures, each with a search for lower electronic states, in x2c-TZVPPall (quadruple zeta from K on) with added diffuse functions, and with no counterpoise correction. Open shells are unrestricted, and so is a singlet where that lowers it. Each species has the spin that is lowest in ωB97M-V, which is the main method. ωB97M(2) is a double hybrid.", "CCSD(T)": "On restricted Hartree–Fock orbitals, in x2c-TZVPPall, plus MP2's change on going to x2c-QZVPPall with added diffuse functions. Hf to Hg instead have cc-pwCVTZ-PP and cc-pwCVQZ-PP, with core potentials. The valence is correlated, with any shells just under it, and the rest is frozen. It isn't extrapolated to a complete basis.", "thermal_terms": "An ideal gas at 1 bar, of rigid rotors with PBE0-D3(BJ)'s unscaled harmonic vibrations. The entropy of modes under about 100 cm⁻¹ is damped by Grimme's formula. Only one conformer counts, so entropies and free energies of floppy molecules are rough. All the methods share these terms, and the spin–orbit shift.", "charges_and_bond_orders": "Intrinsic charges and spin populations come from the DFT code's own form of intrinsic atomic orbitals, and bond orders are Wiberg–Mayer indices in similar orbitals.", "spin_orbit_coupling": "Only degenerate radicals' first-order lowering is counted, from their PBE0 orbitals, or for a free atom from the DFT code's built-in PBE atom."}, "check_against_measurements": "This reaction counts as unchecked, as the check had too few cases like it. On 36 measured main-group bond enthalpies (nearly all to H, halogens or alkyls, and none of them to Ga or In), ωB97M-V is off by a mean of 10 kJ/mol (3.1%), and passes the marks that were set beforehand.", "check_of_the_search": "Of 139 random reactions that were searched again, with 2.5 times the effort and other random starts, 0 of 263 species and 2 of 32 saddles came out over 4 kJ/mol lower. The largest fall in a barrier was 41 kJ/mol (13%). The reaction enthalpies moved by a mean of 0.1 kJ/mol (0.04%). That leaves out 1 whose repeat hadn't ended.", "products_less_reactants": {"enthalpy_at_298_K_kJ_per_mol": {"ωB97M-V": 548.9, "PBE0-D3(BJ)": 527.8, "r²SCAN-D4": 508.7, "ωB97M(2)": 551.8, "CCSD(T)": 545.6}, "agreement": "The 5 values agree on its sign. They span 43 kJ/mol, or 8% of ωB97M-V's.", "its_parts_kJ_per_mol": {"ωB97M-V electronic energy": 571.8, "spin–orbit shift": 0.0, "PBE0-D3(BJ) zero-point energy": -27.7, "heating to 298 K": 4.8}, "PBE0-D3(BJ)_entropy_at_298_K_J_per_mol_K": 189, "ωB97M-V_Gibbs_energy_at_1_bar_kJ_per_mol": {"298 K": 493, "500 K": 453, "700 K": 414}, "D3(BJ)_dispersion's_part_of_PBE0's_value_kJ_per_mol": 8.0}, "the_broken_bond_in_PBE0-D3(BJ)": {"ligand": "NHMe", "distances_Å": {"B–N": 1.399}, "bond_order": 1.36, "relaxed_force_constant_N_per_m": 633, "ligand's_intrinsic_charge_e": -0.03, "ligand's_Bader_charge_e": -0.72, "electronic_energy_to_part_the_unrelaxed_fragments_kJ_per_mol": 562, "their_relaxation_afterwards_kJ_per_mol": {"the rest": -8, "the ligand": -5}}, "ceilings_on_the_rate": {"method": "A rough ceiling, as no path was searched: the equilibrium constant, times the rate at which the two products would rejoin if every collision of hard spheres 5 Å across did so, and at most kT/h. A barrier to rejoining, a change of spin or the need to line up makes the real rate lower, perhaps by powers of ten. It's the forward rate alone, in the high-pressure limit, so a small molecule at a reactor's pressure can be far slower, and a surface far faster. The rates aren't checked against measurements, and an error of 10 kJ/mol changes one 8-fold at 300 °C. The methods share their entropies, whose error can be tenfold too, and isn't in the spread.", "200 °C": {"log10_of_the_rate_per_s": {"ωB97M-V": -40.7, "PBE0-D3(BJ)": -38.3, "r²SCAN-D4": -36.2, "ωB97M(2)": -41.0, "CCSD(T)": -40.3}, "spread_across_methods_in_powers_of_ten": 4.8, "in_ωB97M-V": {"set_by": "the products' parting", "ΔH_kJ_per_mol": 549, "log10_of_the_prefactor_of_exp(−ΔH/RT)_per_s": 20.0}}, "300 °C": {"log10_of_the_rate_per_s": {"ωB97M-V": -30.1, "PBE0-D3(BJ)": -28.2, "r²SCAN-D4": -26.4, "ωB97M(2)": -30.4, "CCSD(T)": -29.8}, "spread_across_methods_in_powers_of_ten": 3.9, "in_ωB97M-V": {"set_by": "the products' parting", "ΔH_kJ_per_mol": 549, "log10_of_the_prefactor_of_exp(−ΔH/RT)_per_s": 19.9}}, "400 °C": {"log10_of_the_rate_per_s": {"ωB97M-V": -22.7, "PBE0-D3(BJ)": -21.0, "r²SCAN-D4": -19.5, "ωB97M(2)": -22.9, "CCSD(T)": -22.4}, "spread_across_methods_in_powers_of_ten": 3.3, "in_ωB97M-V": {"set_by": "the products' parting", "ΔH_kJ_per_mol": 548, "log10_of_the_prefactor_of_exp(−ΔH/RT)_per_s": 19.9}}}, "species": [{"species": "BMe2(NHMe)", "name": "dimethyl(methylamino)borane", "formula": "C3H10BN", "spin": "singlet", "starts_relaxed": {"by the learned potential": 24, "by DFT, until clearly higher": 1}, "in_PBE0-D3(BJ)": {"bonds_to_the_centre": [{"ligand": "Me", "count": 2, "distances_Å": {"B–C": 1.582}, "bond_order": 0.99, "relaxed_force_constant_N_per_m": 358, "ligand's_intrinsic_charge_e": -0.16}, {"ligand": "NHMe", "count": 1, "distances_Å": {"B–N": 1.399}, "bond_order": 1.36, "relaxed_force_constant_N_per_m": 633, "ligand's_intrinsic_charge_e": -0.03}], "angles_degrees": {"C–B–C": [121], "C–B–N": [119, 120]}, "centre's_charge_e": {"intrinsic": 0.34, "Bader": 2.06}, "dipole_moment_D": 1.31, "highest_filled_level_eV": -7.33, "orbital_gap_eV": 7.12, "zero_point_energy_kJ_per_mol": 349.6, "entropy_at_298_K_J_per_mol_K": 348, "strongest_harmonic_infrared_bands_[cm⁻¹,km/mol]": [[633, 56], [1335, 72], [1368, 101], [1564, 146], [3028, 88]], "atoms_Å": "B 0.000 0.000 0.000; C -0.116 -0.098 1.575; H -0.922 -0.774 1.880; H 0.804 -0.460 2.036; H -0.346 0.873 2.025; C 1.334 -0.401 -0.740; H 2.171 0.201 -0.370; H 1.300 -0.293 -1.827; H 1.597 -1.439 -0.515; C -2.386 0.860 -0.306; N -1.084 0.445 -0.765; H -3.181 0.233 -0.722; H -2.601 1.898 -0.578; H -2.435 0.783 0.778; H -0.970 0.493 -1.764"}}, {"species": "BMe2", "name": "dimethylboron", "formula": "C2H6B", "spin": "doublet", "⟨S²⟩_in_ωB97M-V": 0.751, "starts_relaxed": {"by the learned potential": 16, "by DFT, until clearly higher": 1}, "in_PBE0-D3(BJ)": {"bonds_to_the_centre": [{"ligand": "Me", "count": 2, "distances_Å": {"B–C": 1.544}, "bond_order": 1.09, "relaxed_force_constant_N_per_m": 382, "ligand's_intrinsic_charge_e": -0.12}], "angles_degrees": {"C–B–C": [129]}, "centre's_charge_e": {"intrinsic": 0.25, "Bader": 1.37}, "centre's_intrinsic_spin_population": 0.91, "dipole_moment_D": 1.06, "highest_filled_level_eV": -4.94, "orbital_gap_eV": 4.09, "zero_point_energy_kJ_per_mol": 193.3, "entropy_at_298_K_J_per_mol_K": 291, "strongest_harmonic_infrared_bands_[cm⁻¹,km/mol]": [[1009, 20], [1174, 29], [1328, 125], [1450, 16], [3056, 39]], "atoms_Å": "B 0.000 0.000 0.000; C -0.591 -1.391 -0.316; H -1.678 -1.278 -0.183; H -0.285 -2.186 0.365; H -0.435 -1.714 -1.353; C 0.295 1.178 -0.953; H -0.325 1.179 -1.859; H 1.333 1.023 -1.287; H 0.269 2.165 -0.491"}}, {"species": "NHMe", "name": "methylaminyl radical", "formula": "CH4N", "smiles": "C[NH]", "spin": "doublet", "⟨S²⟩_in_ωB97M-V": 0.754}], "run_times": ["search over shapes, conformers and spins, with the learned potential OrbMol-v2, 3 runs (6 to 15 atoms): 15 to 35 s each on 4 vCPUs (AMD EPYC).", "PBE0-D3(BJ) relaxations and vibrations, in the DFT code, 3 runs (6 to 15 atoms): 23 to 81 s each on 4 vCPUs (AMD EPYC).", "single points in four functionals, with PBE0's charges and bond orders, in the DFT code, 3 runs (6 to 15 atoms): 20 to 69 s each on 4 vCPUs (AMD EPYC).", "CCSD(T) in a triple-zeta basis, and MP2 in a quadruple-zeta one, in the DFT code (15 atoms): 44 s on 16 vCPUs (AMD EPYC).", "CCSD(T) in a triple-zeta basis, and MP2 in a quadruple-zeta one, in the DFT code (9 atoms): 32 s on 8 vCPUs (AMD EPYC).", "CCSD(T) in a triple-zeta basis, and MP2 in a quadruple-zeta one, in the DFT code (6 atoms): 11 s on 4 vCPUs (AMD EPYC).", "PBE0-D3(BJ) single points of the two unrelaxed fragments, in the DFT code (9 atoms): 6 s on 4 vCPUs (AMD EPYC)."]}